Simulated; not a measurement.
{"formula": "Pb3O4", "space_group": "P4_2/mbc", "property": "relaxed structure and ground state", "method": {"name": "r²SCAN", "program": "VASP 6.6.1", "in_general": "The crystal is relaxed with density functional theory in VASP, a plane-wave PAW code, using r²SCAN, a meta-GGA functional, with spin. DFT starts from a learned potential's guess (PET-MAD or PET-OMat) where that lies near the starting structure, and from the starting structure too where the guess goes far. A few collinear magnetic orders are tried wherever a moment survives, and the relaxation keeps the starting symmetry unless such an order lowers it. All this is at 0 K, for perfectly ordered crystals, without zero-point energy, spin–orbit coupling, a Hubbard U or long-range dispersion forces. VASP gives the energies, forces and stresses, and our own optimiser moves the atoms and the cell, with the stress corrected for the finite cutoff.", "caveats": ["Spin–orbit coupling, which is left out, may narrow this gap. In our tests on 186 insulators with lead, pooled over methods from PBE and r²SCAN to hybrids and G₀W₀, it took 0.3 eV off the gap in the median, and up to 1.4."]}, "structure": {"cell": {"a": 8.912, "c": 6.638}, "sites": [["Pb", "4d", 0, 0.5, 0.25], ["Pb", "8h", 0.1452, 0.1639, 0], ["O", "8g", 0.329, 0.829, 0.25], ["O", "8h", 0.0946, 0.6342, 0]], "relaxed_in": "r²SCAN", "starting_structure": "a measured one from the Crystallography Open Database", "before_relaxation": {"space_group": "P4_2/mbc", "cell": {"a": 8.811, "c": 6.563}, "sites": [["Pb", "4d", 0, 0.5, 0.25], ["Pb", "8h", 0.14, 0.163, 0], ["O", "8g", 0.329, 0.829, 0.25], ["O", "8h", 0.096, 0.637, 0]]}}, "values": {"volume_Å3_per_atom": 18.83, "density_g_per_cm3": 8.64, "formation_energy_eV_per_atom": -1.157, "cohesive_energy_eV_per_atom": 3.97, "band_gap_eV": 1.52, "least_direct_gap_eV": 1.6, "magnetic_order": "none"}, "measured": ["Measured at 293 K: a = 8.811 Å and c = 6.563 Å (Gavarri and Weigel, Journal of Solid State Chemistry, 1975; COD 9012124). The relaxed volume is 3.5% larger. In the measured cell, the relaxed fractional coordinates put every atom within 0.05 Å of its measured place."], "notes_on_the_results": {"notes": ["Relaxed Pb₃O₄: space group P4_2/mbc, 28 atoms in the primitive cell, 18.83 Å³ per atom, 8.64 g/cm³", "Neighbours: Pb1 has 6 O (2 at 2.16 and 4 at 2.21 Å) [PbO₆ octahedron, angles 83 to 99°]. Pb2 has 4 O (2 at 2.23, 1 at 2.33 and 1 at 2.79 Å) [PbO₄, all to one side, with angles of 70, 88, 96 and 146°]. O1 has 3 Pb (1 at 2.16 and 2 at 2.23 Å). O2 has 4 Pb (2 at 2.21, 1 at 2.33 and 1 at 2.79 Å). The shortest Pb–Pb distance is 3.32 Å.", "Formation energy: −1.157 eV per atom, from fcc Pb (space group Fm-3m) and O₂ molecules.", "Magnetism: no moments survive from a start with parallel spins.", "Band gap (r²SCAN): 1.52 eV, indirect, from M to Γ. The least direct gap is 1.60 eV, at Γ. Spin–orbit coupling, which is left out, may narrow this gap. In our tests on 186 insulators with lead, pooled over methods from PBE and r²SCAN to hybrids and G₀W₀, it took 0.3 eV off the gap in the median, and up to 1.4."]}, "run_times": {"this_calculation": ["VASP, r²SCAN single point (28 atoms, 8 k-points, spin-polarised, light settings): 19 min on 4 vCPUs (AMD EPYC).", "VASP, r²SCAN single point (28 atoms, 54 k-points): 4.8 min on 16 vCPUs (AMD EPYC).", "The learned potential PET-OMat, finite-difference Hessian to precondition DFT's relaxation (28 atoms): 14 s on 4 vCPUs (Intel Xeon).", "VASP, r²SCAN relaxation (28 atoms, 8 k-points, 3 steps): 5.3 min on 16 vCPUs (AMD EPYC).", "VASP, r²SCAN single point with band energies (28 atoms, 16 k-points, bands at 81 k-points): 19 min on 16 vCPUs (Intel Xeon).", "Together these used 9.0 vCPU-hours."]}}